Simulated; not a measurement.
{"formula": "Sr3WN4", "space_group": "Pmn2_1", "property": "band gap", "method": {"name": "HSE06, without phonons or spin–orbit coupling, but for the values that name the coupling", "program": "dft", "known_error": "In our tests on 150 semiconductors to which it gave 1 to 4 eV, HSE06 missed the measured gap by 0.3 eV on average, and was up to about 1 eV too narrow in ionic ones."}, "notes": ["The change that spin–orbit coupling makes to the gap is from HSE06 made self-consistent with it.", "Coordinates of k are in the reciprocal axes of the conventional cell."], "caution": "The crystal's structure or ground state is in some doubt; see the notes after the results.", "structure": {"cell": {"a": 7.922, "b": 6.885, "c": 5.69}, "sites": [["Sr", "2a", 0, 0.1437, 0], ["Sr", "4b", 0.2433, 0.3255, 0.4989], ["W", "2a", 0, 0.821, 0.4662], ["N", "2a", 0, 0.0878, 0.5459], ["N", "2a", 0, 0.8161, 0.142], ["N", "4b", 0.2023, 0.692, 0.5525]], "relaxed_in": "r²SCAN", "starting_structure": "a calculated one from the Open Quantum Materials Database"}, "values": {"band_gap_eV": 3.13, "gap_type": "indirect", "valence_top_at": "zone-boundary point k = (0, 0.5, 0)", "conduction_bottom_at": "Γ", "least_direct_gap_eV": 3.26, "least_direct_gap_at": "Γ", "band_gap_with_spin_orbit_eV": 3.13, "least_direct_gap_with_spin_orbit_eV": 3.25}, "ground_state": {"method": "r²SCAN", "program": "dft", "energy_above_hull_meV_per_atom": 49, "band_gap_eV": 2.47, "band_gap_with_spin_orbit_eV": 2.47, "magnetic_order": "none"}, "notes_on_the_results": {"notes": ["The remaining notes are on the crystal's structure and ground state.", "The crystal lies 49 meV per atom above another structure of this formula, one built by analogy with a form of Sr₃MoN₄, in space group C2/c."]}, "run_times": {"this_property": ["HSE06 single point with band energies, 2 runs (16 atoms): 28 s (36 k-points, bands at 6 k-points) and 34 s (3×3×3 k-mesh, bands at 1 k-point) on 16 vCPUs.", "HSE06+SOC single point with band energies (16 atoms, 3×3×3 k-mesh, bands at 1 k-point): 73 s on 32 vCPUs (AMD EPYC).", "Together these used 55 vCPU-minutes."]}}